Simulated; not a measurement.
{"formula": "YAuIn2", "space_group": "I4/mmm", "property": "orbital make-up of the electronic states", "method": {"name": "r²SCAN, with Löwdin's projections of the states", "program": "our DFT code", "known_error": "In our tests on 61 crystals, our DFT code and VASP agreed within 0.05 eV on a centre and 1 point on a share nine times in ten, but another choice of orbitals often changes a share by 10 to 60% of itself, and typically moves a centre by 0.1 eV, or by 0.3 for an early metal's d and 0.7 for a metal's p."}, "notes": ["Our DFT code projects the states on free atoms' orbitals, made orthogonal by Löwdin's method, and our own script averages over energy, so counts and shares are approximate.", "A shell's centre is the mean energy of the middle 80% of its filled states, over all its element's atoms, and its marks are the means around their 10% and 90% points. Its count includes its share of the bonds, so a formally empty shell has one too.", "Energies are from the Fermi level, and states are counted down to −12 eV, or −17 for Y 4d, In 5s and In 5p. A shell may have gaps between its marks, so its centre is a mean and needn't be a level. Weight in a distant band can pull a mark far out, and the centre too.", "Densities of states are of both spins, and are converged to about 5%, except beside narrow peaks and in dips. Those at the Fermi level are averaged over about 0.1 eV, so beside a steep edge they take in its tail.", "The rest of the states lies in shells that aren't named, such as most elements' outer s, or in no orbital, as between the atoms. Most metals' empty p shells aren't projected on, so their neighbours' counts and shares take in part of that weight.", "The d shell of Y is wide enough to take in part of the neighbours' states, so its weight in the filled states and at the Fermi level can be too high.", "These states are calculated without spin–orbit coupling, which would split Au 5d and In 5p."], "structure": {"cell": {"a": 4.711, "c": 16.577}, "sites": [["Y", "4e", 0, 0, 0.134], ["Au", "4d", 0, 0.5, 0.25], ["In", "4c", 0, 0.5, 0], ["In", "4e", 0, 0, 0.3556]], "relaxed_in": "r²SCAN", "starting_structure": "a calculated one from the Alexandria database"}, "values": {"filled_shells": {"Y 4d": {"electrons_per_atom": 2.3, "centre_eV": -2.54, "lower_mark_eV": -6.2, "upper_mark_eV": -0.4}, "Au 5d": {"electrons_per_atom": 9.6, "centre_eV": -4.96, "lower_mark_eV": -5.9, "upper_mark_eV": -3.7}, "In 5s": {"electrons_per_atom": 1.2, "centre_eV": -5.55, "lower_mark_eV": -8.3, "upper_mark_eV": -1.8}, "In 5p": {"electrons_per_atom": 2.1, "centre_eV": -3.02, "lower_mark_eV": -6.9, "upper_mark_eV": -0.6}}, "states_at_the_fermi_level_per_eV_per_atom": 0.33, "mean_states_per_eV_per_atom_in_ranges_from_the_fermi_level": {"−1.5 to 0 eV": 0.47, "−0.3 to 0 eV": 0.35, "0 to 0.3 eV": 0.32, "0 to 1.5 eV": 0.39}, "shares_at_the_fermi_level_percent": {"In 5p": 40, "Y 4d": 33, "In 5s": 13, "Au 5d": 5, "the rest": 9}, "states_at_the_fermi_level_per_eV_per_atom_of_its_element": {"Y 4d": 0.44, "Au 5d": 0.065, "In 5s": 0.086, "In 5p": 0.26}}, "ground_state": {"method": "r²SCAN", "program": "our DFT code", "energy_above_hull_meV_per_atom": 34, "magnetic_order": "none"}, "notes_on_the_results": {"notes": ["Within 1.5 eV of the Fermi level the density of states, per eV and atom and averaged over about 0.1 eV, is highest (0.54) at −0.90 eV. Within 1.5 eV of the Fermi level it is lowest (0.30) at +0.40 eV."]}, "run_times": {"this_property": ["Our DFT code, r²SCAN single point with density of states (8 atoms, 8×8×8 k-mesh, 15×15×15 k-mesh for the density of states): 22 s on 16 vCPUs (AMD EPYC)."]}}